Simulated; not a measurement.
{"molecule": "SbPhCl2", "what": "The cross section and rate for the ionisation of dichloro(phenyl)antimony by electrons, with its polarisability, in the gas", "formula": "C6H5Cl2Sb", "ligands": {"Ph": "phenyl"}, "about": "Each species is calculated as one molecule in vacuum, in its lowest form found. Molecules are chosen to fill series, and some have never been made.", "series": ["The ions of MPhCl2, in the gas", "The ions of SbCl2X, in the gas", "The ions of SbPhX2, in the gas"], "method": {"structure": "The lowest form found of the neutral, a singlet, from starts that the learned potential OrbMol-v2 proposed. It was relaxed in ωB97X-D3(BJ), in PySCF.", "cross_section": "The binary-encounter-Bethe (BEB) model of Kim and Rudd (Phys. Rev. A 50, 3954), a formula with no fitted constant, on the binding and kinetic energies of Hartree–Fock orbitals from PySCF 2.15.1. Those are in def2-TZVP. The level with the largest share (89%) of the orbital that ωB97X-D3(BJ)'s ion lacks is moved to ωB97M-V's vertical ionisation energy, as is any that lies above that, and the others keep Hartree–Fock's energies, which are often too deep. The rates depend strongly on those levels, so they're rougher than the peak. It's the total over all the ions that a collision gives, but leaves out excitation followed by autoionisation. Orbitals of like energies are listed together. Atoms beyond Ne have that basis uncontracted, and SBKJC core potentials, after Huo and Kim (Chem. Phys. Lett. 319, 576). Ionisation from those cores is left out.", "on_G₀W₀'s_levels": "The same sum, on ωB97X-D3(BJ)'s orbitals in that basis, with their binding energies from PySCF's G₀W₀ (density-fitted, by analytic continuation), and with no level moved. Each estimates a band of the photoelectron spectrum, without spin–orbit coupling, though beyond about 20 eV a real band often breaks up into satellites. Levels that DFT puts deeper than 40 eV only keep DFT's energies, and are marked so. A level's make-up is Löwdin's, in the free atoms' orbitals.", "dipole_and_polarisability": "ωB97M-V without its VV10 term, in PySCF, with all electrons in x2c-TZVPPall and diffuse functions. The polarisability is the electronic part alone, from the dipole in small static fields."}, "checks_against_measurements": ["On 13 measured peak cross sections of main-group molecules (etchants, CO2 and halides of Si, Ga, Ge and Sn), BEB on Hartree–Fock's levels is off by a mean of 1.54 Å² (20.6%), and it misses the limits that were set beforehand (20% in values, 50% in their differences, and 85% of those with the right sign). Its mean signed error is -9.8%, and its largest is 3.71 Å². Its differences between related molecules are 38% off, and 10 of the 11 that are clearly not zero have the right sign. On those 13, BEB on G₀W₀'s levels is off by 22.7%, and misses the limits too. On 7 more (alcohols, oxides of nitrogen and C2H2), which are too few to judge, the two are off by 12.5% and 20.6%, or 16.1% and 19.5% with a rough value for SiMe4.", "The rates, and the cross sections away from the peak, aren't checked.", "On 240 measured photoelectron bands up to 20 eV, of 50 small closed-shell molecules with no metal (matched in order), G₀W₀ is off by a mean of 0.24 eV (1.6%) and at most 1.0 eV, which passes the limit of 3% that was set beforehand. On 58 measured first bands of closed shells, many with heavy atoms, G₀W₀ is off by a mean of 0.15 eV (1.3%) and at most 0.5 eV, which passes the limit of 3% that was set beforehand. Radicals' aren't checked.", "On 16 measured polarisabilities (of hydrides, halides, three metallocenes and OsO4), ωB97M-V is off by a mean of 0.31 Å³ (3.6%), which passes the limit of 6% that was set beforehand, as do its trends. It had no case like this one, so this counts as unchecked."], "vertical_ionisation_energy_eV": {"ωB97M-V": 9.44, "PBE0-D3(BJ)": 9.24, "r²SCAN-D4": 9.05, "B2GP-PLYP-D3(BJ)": 9.5, "CCSD(T)": 9.59}, "Hartree–Fock_orbitals_[binding_eV,kinetic_eV,electrons]": [[9.6, 28.2, 2, "moved to the ionisation energy"], [9.7, 27.8, 2], [10.1, 21.2, 2], [12.1, 24.2, 2], [12.1, 26.6, 2], [12.5, 23.0, 2], [13.2, 23.2, 2], [13.5, 23.5, 2], [13.9, 22.8, 2], [13.9, 37.2, 2], [14.5, 21.3, 2], [15.4, 31.1, 2], [16.4, 32.1, 2], [17.3, 33.3, 2], [17.4, 38.4, 2], [18.9, 25.0, 2], [20.2, 20.5, 2], [22.8, 37.7, 4], [28.0, 41.7, 4], [29.0, 14.6, 2], [29.8, 13.8, 2], [31.7, 38.8, 2], [306.3, 435.9, 12]], "BEB_cross_section_Å²": {"10 eV": 0.131, "12 eV": 1.1, "15 eV": 3.62, "20 eV": 8.6, "30 eV": 15.6, "50 eV": 21.2, "70 eV": 22.2, "100 eV": 21.3, "200 eV": 16.6, "500 eV": 9.55, "1000 eV": 5.75}, "its_peak": {"eV": 70, "Å²": 22.2}, "BEB_rate_coefficient_for_Maxwellian_electrons_m³_per_s": {"kT = 2 eV": {"value": 6.2e-16, "with_the_methods'_highest_and_lowest_ionisation_energies": [6e-16, 6.7e-16]}, "kT = 3 eV": {"value": 4.9e-15, "with_the_methods'_highest_and_lowest_ionisation_energies": [4.8e-15, 5.2e-15]}, "kT = 5 eV": {"value": 3.1e-14, "with_the_methods'_highest_and_lowest_ionisation_energies": [3.1e-14, 3.2e-14]}, "kT = 10 eV": {"value": 1.6e-13, "with_the_methods'_highest_and_lowest_ionisation_energies": [1.6e-13, 1.6e-13]}}, "on_G₀W₀'s_levels": {"G₀W₀_levels_[binding_eV,kinetic_eV,electrons,make-up]": [[9.6, 30.1, 4, "94% C 2p"], [9.7, 23.7, 2, "32% Cl 3p, 31% Sb 5p"], [11.3, 25.5, 4, "86% Cl 3p"], [11.6, 23.1, 2, "94% Cl 3p"], [12.2, 25.3, 2, "61% Cl 3p"], [12.6, 25.5, 2, "50% Cl 3p, 25% C 2p"], [12.6, 34.9, 2, "57% C 2p, 24% H 1s"], [13.0, 22.6, 2, "57% Cl 3p, 28% C 2p"], [13.3, 23.0, 2, "68% C 2p, 20% Cl 3p"], [14.0, 30.8, 2, "55% C 2p"], [14.9, 32.9, 2, "71% C 2p, 25% H 1s"], [15.6, 36.7, 4, "69% C 2p"], [17.1, 25.9, 2, "44% C 2p, 22% H 1s"], [18.2, 22.0, 2, "38% C 2p, 25% Sb 5s"], [19.9, 37.0, 4, "48% C 2p, 29% C 2s"], [23.8, 42.4, 4, "58% C 2s, 27% C 2p"], [24.5, 14.8, 2, "91% Cl 3s"], [25.2, 13.9, 2, "75% Cl 3s"], [26.7, 39.0, 2, "71% C 2s"], [280.2, 435.4, 12, "99% C 1s", "DFT's"]], "BEB_cross_section_Å²": {"10 eV": 0.161, "12 eV": 1.32, "15 eV": 4.63, "20 eV": 10.4, "30 eV": 18.4, "50 eV": 24.3, "70 eV": 25.2, "100 eV": 24.0, "200 eV": 18.4, "500 eV": 10.6, "1000 eV": 6.33}, "its_peak": {"eV": 68, "Å²": 25.2}, "BEB_rate_coefficient_for_Maxwellian_electrons_m³_per_s": {"kT = 2 eV": 7.6e-16, "kT = 3 eV": 6e-15, "kT = 5 eV": 3.8e-14, "kT = 10 eV": 1.9e-13}, "agreement": "Its first level, at 9.56 eV, is 1% above ωB97M-V's vertical ionisation energy without its spin–orbit shift. Its peak is 13% above that on Hartree–Fock's levels, and its rate at kT = 3 eV is 23% above theirs."}, "in_ωB97M-V": {"dipole_moment_D": 3.35, "mean_polarisability_Å³": 20.7}, "atoms_in_ωB97X-D3(BJ)_Å": "Sb 0.000 0.000 0.000; C -1.795 -1.621 1.821; C -2.642 -2.660 2.220; C -2.963 -3.676 1.319; C -2.441 -3.657 0.021; C -1.597 -2.622 -0.378; C -1.271 -1.601 0.523; H -1.548 -0.826 2.534; H -3.051 -2.675 3.235; H -3.624 -4.490 1.629; H -2.695 -4.455 -0.682; H -1.189 -2.606 -1.393; Cl 1.673 -1.327 -0.948; Cl -1.076 0.504 -2.011", "run_times": ["ωB97X-D3(BJ) relaxations of a neutral species, with its vibrations, and its single points in four functionals and with spin–orbit coupling, and its ions at that structure, its Hartree–Fock orbitals and its dipole in small fields, in PySCF (14 atoms): 1,208 s on 8 vCPUs (AMD EPYC).", "ωB97X-D3(BJ) single points of a neutral and its cation, with the neutral's Hartree–Fock orbitals and G0W0 levels, in PySCF (14 atoms): 317 s on 8 vCPUs (AMD EPYC)."]}